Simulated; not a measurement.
{"formula": "Pt3Tl2", "space_group": "P6_3/mmc", "property": "electric field gradients and quadrupole couplings", "method": {"name": "r²SCAN", "program": "dft", "known_error": "These runs use's own PAW data, which differ from the ground state's."}, "notes": ["The gradients are for atoms at rest. Vzz is the tensor's principal value of largest size. A site's number counts its element's sites in the structure's order.", "Spin–orbit coupling is left out, which can move the gradients at and beside Pt and Tl. In our tests it moved some heavy elements' by next to nothing, and Bi's in Bi₂Se₃ by over half."], "caution": "Some of these results are doubtful; see the notes after them.", "structure": {"cell": {"a": 5.688, "c": 14.02}, "sites": [["Pt", "12k", 0.166, 0.332, 0.0866], ["Tl", "2b", 0, 0, 0.25], ["Tl", "2c", "1/3", "2/3", 0.25], ["Tl", "4f", "1/3", "2/3", 0.592]], "relaxed_in": "r²SCAN", "starting_structure": "a measured one from the Crystallography Open Database"}, "values": {"sites": {"Pt": {"Vzz_1e21_V_per_m2": -13.4, "asymmetry": 0.67, "Vzz_axis": "at 67° to its shortest bond (to Tl)"}, "Tl1": {"Vzz_1e21_V_per_m2": -41.8, "asymmetry": 0.0}, "Tl2": {"Vzz_1e21_V_per_m2": -52.6, "asymmetry": 0.0}, "Tl3": {"Vzz_1e21_V_per_m2": 39.9, "asymmetry": 0.0}}}, "ground_state": {"method": "r²SCAN", "program": "dft", "energy_above_hull_meV_per_atom": 0, "magnetic_order": "none"}, "notes_on_the_results": {"notes": ["By Löwdin's projections in the DFT code, Pt's d orbitals hold 9.08 electrons, and dxy + dx²−y² − (dxz + dyz)/2 − dz² is +0.06, with z along the axis of Vzz. These counts move charge from anions to cations, so they compare only between sites with like neighbours, and to about 0.03 electron. A positive imbalance makes Vzz more positive, but uneven p orbitals, which aren't counted, often outweigh it.", "The gradient at Pt is what is left of large parts that cancel.", "At Tl1, Tl2 and Tl3, a coarser mesh of k-points may change the gradient by up to a quarter, or by 0.04 × 10²¹ V/m² where it is small.", "We haven't compared a gradient at Pt, Tl1, Tl2 and Tl3 with measurement, so the known error doesn't cover it."]}, "run_times": {"this_property": ["r²SCAN single point with electric field gradients (20 atoms, 605 k-points): 2.6 min on 4 vCPUs (Intel Xeon).", "r²SCAN single point with electric field gradients on a coarser k-mesh as a check (20 atoms, 324 k-points): 27 s on 4 vCPUs (AMD EPYC).", "r²SCAN single point (20 atoms, 324 k-points): 20 s on 16 vCPUs (AMD EPYC).", "Together these used 17 vCPU-minutes."]}}